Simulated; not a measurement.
{"formula": "BaZnOTe", "space_group": "P3m1", "property": "spin–orbit splittings at the band edges", "method": {"name": "r²SCAN with spin–orbit coupling", "program": "dft", "known_error": "In our tests on 11 semiconductors with no atom heavier than tellurium, r²SCAN's split-off energies were typically 5% under the measured ones (in Carrier and Wei, arXiv:cond-mat/0403409), while its gaps are usually too narrow, and its spin splittings have had only one test against measurement (Sakano et al., arXiv:1205.3005)."}, "notes": ["The bands, and so the gap, were made self-consistent with spin–orbit coupling, with no atom moved.", "Coordinates of k are in the reciprocal axes of the conventional cell.", "The remaining notes are on the crystal's structure and ground state.", "The gap of an oxide of Zn, Cd, In or tetravalent Sn in r²SCAN+rVV10 is often half the real one.", "With spin–orbit coupling a gap in r²SCAN+rVV10 is usually too narrow, so it needn't be nearer the real one than the gap without."], "structure": {"cell": {"a": 4.319, "c": 6.237}, "sites": [["Ba", "1a", 0, 0, 0], ["Zn", "1b", "1/3", "2/3", 0.4026], ["O", "1b", "1/3", "2/3", 0.0997], ["Te", "1c", "2/3", "1/3", 0.5599]], "relaxed_in": "r²SCAN+rVV10", "starting_structure": "a calculated one from the Alexandria database"}, "values": {"r²SCAN_gap_without_the_coupling_eV": 2.49, "r²SCAN_gap_with_the_coupling_eV": 2.24, "valence_top_at": "Γ", "conduction_bottom_at": "near k = (0.01, 0, 0)", "valence_spin_splitting_meV": 0, "valence_spin_splitting_coefficient_α_eV_Å": "under 0.05", "conduction_spin_splitting_meV": 7, "conduction_spin_splitting_coefficient_α_eV_Å": 0.4}, "ground_state": {"method": "r²SCAN+rVV10", "program": "dft", "energy_above_hull_meV_per_atom": 48, "magnetic_order": "none"}, "notes_on_the_results": {"notes": ["Without the coupling, neither edge is a threefold level that lies clear of the other bands, so no split-off energy is given.", "Spins at the valence edge: the band's two branches lie within 1 meV of each other. Near Γ they have no splitting that is linear in k, or one with a coefficient under 0.05 eV Å. The fit gives about 0.005, which is too small to be resolved here.", "Spins at the conduction edge: the band's two branches lie 7.0 meV apart. The edge lies 0.009 Å⁻¹ from Γ, where time reversal makes them meet, and 1.3 meV lower than the band there. Near Γ they part by 2αk, with a linear coefficient α of 0.40 eV Å across [0 0 1] and next to nothing along it. The spins circle round the point at right angles to k, in Rashba's pattern. Their component along any one axis makes up at most 50% of their squared length, with each direction of k weighted by its splitting squared. Rashba's pattern makes up 100% of the spins' squared length, with the same weights.", "The remaining notes are on the crystal's structure and ground state.", "Another structure of this formula, one from Alexandria in space group P6_3mc, lies 14 meV per atom below the crystal."]}, "run_times": {"this_property": ["r²SCAN single point, 2 runs (4 atoms): 8 s (108 k-points) and 11 s (450 k-points) on 4 vCPUs (AMD EPYC).", "r²SCAN single point with band energies, 2 runs (4 atoms, 108 k-points): 6 s (bands at 4 k-points) and 11 s (bands at 103 k-points) on 4 vCPUs (AMD EPYC).", "r²SCAN+SOC single point with band energies (4 atoms, 108 k-points, with a search for the band edges over many further k-points): 11 s on 16 vCPUs (AMD EPYC).", "Together these used 5.3 vCPU-minutes."]}}